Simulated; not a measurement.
{"formula": "ScMg4Hf", "space_group": "P4/mmm", "property": "Bader charges", "method": {"name": "r²SCAN, with Bader's analysis of the density", "program": "our DFT code", "known_error": "In our tests on over 100 crystals, our DFT code's and VASP's mean charges of an element differed by 0.01 e in the median, and by about 0.3 e at most, in perchlorates, where our DFT code's match a calculation with all the electrons."}, "notes": ["Sites are numbered by element in the order of the structure's list, and are given only where an element's atoms differ by 0.05 e or more.", "A Bader charge is not an oxidation state: in a salt it's usually smaller, and in an alloy it also counts how the atoms share the space.", "Our own script averages the atoms' charges, and gives any maximum of the density on a bond between two like atoms of a non-metal or metalloid to those atoms.", "The values leave out spin–orbit coupling."], "caution": "Some of these results are doubtful; see the notes after them.", "values": {"mean_charges_e": null}, "structure": {"cell": {"a": 3.168, "c": 13.345}, "sites": [["Sc", "1a", 0, 0, 0], ["Mg", "2g", 0, 0, 0.3359], ["Mg", "2h", 0.5, 0.5, 0.1702], ["Hf", "1d", 0.5, 0.5, 0.5]], "relaxed_in": "r²SCAN", "starting_structure": "a calculated one from the Alexandria database"}, "ground_state": {"method": "r²SCAN", "program": "our DFT code", "energy_above_hull_meV_per_atom": 50, "magnetic_order": "antiferromagnetic", "kind_of_order_is_decided_in_this_method": false}, "notes_on_the_results": {"notes": ["A run for this analysis departs from the ground state's: a moment differs by 0.35 μB. So one of the two isn't converged, or they are in different states. For that reason its figures, which follow, don't count as the crystal's values.", "Bader charges, in e, as each element's mean: Sc +0.79, Mg +0.29 and Hf −1.94.", "Where an element's atoms differ, their charges by site are: Mg1 +1.02 and Mg2 −0.45.", "The atoms' regions have mean volumes, in Å³, of: Sc 18.6, Mg 18.3 and Hf 42.2.", "The remaining notes are on the crystal's structure and ground state.", "The magnetic order is undecided, since the lowest states are too close to rank with confidence. DFT often gives a metal weak moments that the real one lacks, so this one's may not be real.", "In its magnetic order, a distortion shifts atoms by up to 0.02 Å, which is averaged out in the structure that is given."]}, "run_times": {"this_property": ["Our DFT code, r²SCAN single point with Bader charges, 2 runs (24 atoms, 256 k-points, spin-polarised): 2.5 to 2.7 min each on 16 vCPUs (AMD EPYC)."]}}